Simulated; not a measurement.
{"formula": "Mg3MnN4", "space_group": "Pmn2_1", "property": "lattice thermal conductivity", "of": {"temperature_K": 600}, "method": {"name": "the phonons' Boltzmann equation with three-phonon, four-phonon and isotope scattering but none by electrons or spins, and wave-like tunnelling between branches, on forces from r²SCAN", "program": "The DFT code, phono3py 4.13 and FourPhonon 1.3, with our own scripts for the force constants", "known_error": "In our test on six metals, against the lattice's part in published calculations that have the electrons' scattering, three came within 15% and three were about 2 to 4 times too high, and four carbides and nitrides that we checked for their high values were 4 to 9 times too high."}, "notes": ["The conductivity is a mean over directions, for the perfect lattice as it is at 0 K, whether or not that survives to this temperature.", "The force constants were fitted to the forces in 82 randomly displaced supercells, without the long-range forces of Born charges, which need a gap.", "The forces are those of the ferromagnetic state that was calculated, at 0 K. Heat that the spins carry is left out, and so is their scattering of phonons. That scattering would lower the lattice's part, above all where the spins are disordered.", "In r²SCAN the crystal has no gap, or one of under 0.1 eV. Heat that electrons carry, which is most of a good metal's, is left out, and so is their scattering of phonons. In our test, InAs, InSb and black phosphorus, whose calculated gaps are under 0.1 eV, came within 13% of their measured conductivities. Cu, TiC and θ-TaN came within 15% of the lattice's part in published calculations that have that scattering, but W was 4 times as high. Al was about 2 to 3.5 times as high as published even without it. TiN, HfN, TaC and NbC, which were checked for their high values, were 4 to 9 times as high as published lattice parts.", "The strongest bonds set the cubic forces' share, which says little of a loosely held atom.", "The carriers' medians are weighted by the heat that each mode carries, and that of the free path needn't be the product of the other two. These medians follow whichever modes still carry the heat, so more scattering can raise them.", "Branches are counted from the lowest at each wavevector.", "The phonons' mesh has 441 wavevectors, and a listed mode's share of the heat is that of all its equivalent wavevectors together. The modes nearest Γ also stand for the longer waves that the mesh misses, so their shares, and those of the lowest frequencies, depend on the mesh.", "Tunnelling between branches is in the conductivity, and is left out of the shares of the heat and of the medians.", "The crystal is taken as perfectly ordered, and any mixing of its elements on one kind of site, as in a solid solution, would usually lower the conductivity, and greatly if their masses differ widely.", "An element's sites are numbered in the order in which the structure lists them.", "The heat capacity and the diffusivity too are the vibrations' alone.", "The supercells' electrons are smeared by 0.2 eV, which weakens any anomaly that comes from the Fermi surface.", "Wavevectors q are in the reciprocal axes of the conventional cell.", "The remaining notes are on the crystal's structure and ground state.", "r²SCAN can give a metal moments that are too large, or that the real one lacks, and can choose the wrong order."], "caution": "Some of these results are doubtful; see the notes after them.", "structure": {"cell": {"a": 6.526, "b": 5.679, "c": 5.161}, "sites": [["Mg", "2a", 0, 0.1509, 0], ["Mg", "4b", 0.2468, 0.3283, 0.4987], ["Mn", "2a", 0, 0.825, 0.4902], ["N", "2a", 0, 0.1156, 0.593], ["N", "2a", 0, 0.8205, 0.1586], ["N", "4b", 0.2215, 0.6819, 0.5949]], "relaxed_in": "r²SCAN", "starting_structure": "a calculated one from the Alexandria database"}, "values": {"conductivity_W_per_m_K": 10, "conductivity_by_axis_W_per_m_K": {"a": 11, "b": 8.7, "c": 11}, "isotopically_pure_conductivity_W_per_m_K": 10, "conductivity_in_100_nm_grains_W_per_m_K": 7.4, "conductivity_by_axis_within_one_100_nm_grain_W_per_m_K": {"a": 8.0, "b": 6.0, "c": 8.3}, "frequency_below_which_heat_is_carried_in_100_nm_grains_cm-1": {"50%": 124, "90%": 273}, "percent_of_heat_by_the_lowest_three_branches_in_100_nm_grains": 58, "lattice_thermal_diffusivity_mm2_per_s": 3.3, "isochoric_heat_capacity_MJ_per_m3_K": 3.15, "heat_carriers": {"median_free_path_nm": 31, "median_speed_km_per_s": 4.0, "median_lifetime_ps": 6.9, "percent_of_heat_capacity_that_carries_half_the_heat": 1.1}, "frequency_below_which_heat_is_carried_cm-1": {"50%": 97, "90%": 238}, "percent_of_heat_by_frequency_cm-1": {"0 to 50": 17, "50 to 100": 34, "100 to 150": 22, "150 to 200": 12, "200 to 250": 6, "250 to 300": 4, "over 300": 5}, "percent_of_heat_by_branch": {"1": 21, "2": 26, "3": 23, "4": 5, "5": 4, "6": 3, "7 to 48": 19}, "modes_that_carry_the_most_heat": [{"branch": 3, "at": "q = (1/7, 1/7, 1/9)", "equivalent_wavevectors": 8, "frequency_cm-1": 106, "speed_km_per_s": 7.6, "lifetime_ps": 7.6, "percent_of_heat": 2.6}, {"branch": 3, "at": "q = (1/7, 0, 1/9)", "equivalent_wavevectors": 4, "frequency_cm-1": 83, "speed_km_per_s": 7.9, "lifetime_ps": 12, "percent_of_heat": 2.3}, {"branch": 3, "at": "q = (1/7, 0, 0)", "equivalent_wavevectors": 2, "frequency_cm-1": 59, "speed_km_per_s": 7.9, "lifetime_ps": 20, "percent_of_heat": 2.2}, {"branch": 3, "at": "q = (0, 1/7, 1/9)", "equivalent_wavevectors": 4, "frequency_cm-1": 88, "speed_km_per_s": 7.8, "lifetime_ps": 11, "percent_of_heat": 2.1}, {"branch": 3, "at": "q = (0, 1/7, 0)", "equivalent_wavevectors": 2, "frequency_cm-1": 68, "speed_km_per_s": 7.9, "lifetime_ps": 15, "percent_of_heat": 2.0}, {"branch": 2, "at": "q = (1/7, 0, 0)", "equivalent_wavevectors": 2, "frequency_cm-1": 33, "speed_km_per_s": 4.6, "lifetime_ps": 54, "percent_of_heat": 2.0}, {"branch": 2, "at": "q = (0, 0, 1/9)", "equivalent_wavevectors": 2, "frequency_cm-1": 33, "speed_km_per_s": 4.6, "lifetime_ps": 51, "percent_of_heat": 1.9}, {"branch": 2, "at": "q = (1/7, 1/7, 1/9)", "equivalent_wavevectors": 8, "frequency_cm-1": 55, "speed_km_per_s": 4.2, "lifetime_ps": 18, "percent_of_heat": 1.8}], "heat_capacity_weighted_anharmonic_linewidth_percent_of_frequency": 2.4, "cubic_forces_at_classical_thermal_displacements_percent_of_harmonic": 23, "four_phonon_percent_of_heat_carrying_phonons_scattering": 8, "tunnelling_percent_of_conductivity": 7}, "ground_state": {"method": "r²SCAN", "program": "dft", "energy_above_hull_meV_per_atom": 137, "magnetic_order": "ferromagnetic"}, "notes_on_the_results": {"notes": ["Its phonons live so long that scattering by electrons, which is left out, may well dominate. So the conductivity may be several times too high, and fall too fast with temperature.", "The conductivity would be 8% higher without four-phonon scattering, and 1% lower in the relaxation-time approximation.", "Our own correction for the longest sound waves, which phono3py's mesh samples poorly, gives 12% of the conductivity.", "The grains' walls are taken to scatter every phonon. The conductivity in grains includes 0.71 W/(m K) of tunnelling, which was calculated again with the walls' scattering added to the modes' widths. The values by axis within one grain include tunnelling.", "Tunnelling isn't calculated again for the mean values without four-phonon scattering and with one isotope of each element, but is held at 0.70 W/(m K).", "By the fitted force constants, the lowest optical mode at Γ is 159 cm⁻¹, moving the atoms mostly along a, with 42% of its kinetic energy on Mg (32% on Mg1), 31% on N (26% on N3) and 28% on Mn; and the lowest mode of the waves that double the cell, at q = (0, 1/2, 0), is 82 cm⁻¹, moving the atoms mostly along a, with 40% of its kinetic energy on Mg (23% on Mg2 and 17% on Mg1), 30% on N (17% on N3) and 30% on Mn. A mode can be low because its atoms are heavy, so these shares needn't show which atom is held most loosely.", "A separate calculation of its harmonic spectrum, by frozen waves, found no imaginary mode at its own wavevectors.", "The remaining notes are on the crystal's structure and ground state.", "Without a U, r²SCAN may turn an insulating nitride with moments into a metal: in our tests HSE06 opened a gap of over 0.3 eV in 12 of 40 such metals."]}, "run_times": {"this_property": ["Drawing of randomly displaced supercells: 2 s on 4 vCPUs (AMD EPYC).", "r²SCAN single point, 90 runs (spin-polarised): from 33 s (64 atoms, 24 k-points) to 4.0 min (80 atoms, 48 k-points) on 16 vCPUs, summing to 2.8 h.", "phono3py and FourPhonon, phonon Boltzmann transport with three-phonon scattering and randomly sampled four-phonon processes, after a fit of force constants to given forces (16 atoms, 441 three-phonon q-points): 4.3 min on 16 vCPUs (AMD EPYC).", "Together these used 45 vCPU-hours."]}}